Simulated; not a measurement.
{"formula": "K3Zn2F9", "space_group": "P-3m1", "property": "band gap", "method": {"name": "HSE06, without phonons or spin–orbit coupling", "program": "The DFT code, with its own PAW data", "known_error": "We have no test on such magnets, and in our tests on 44 magnetic insulators of 3d metals HSE06 missed the measured gap by 0.7 eV on average."}, "notes": ["The remaining notes are on the crystal's structure and ground state.", "Without a U, r²SCAN can turn an insulating oxide or halide with moments into a metal.", "r²SCAN can give a metal moments that are too large, or that the real one lacks, and can choose the wrong order."], "caution": "The crystal's structure or ground state is in some doubt; see the notes after the results.", "values": {"band_gap_eV": 0.12, "gap_type": null, "least_direct_gap_eV": null, "sizes_of_the_largest_moments_within_atomic_spheres_μB": {"Zn": 0.24, "F": 0.22}}, "structure": {"cell": {"a": 5.636, "c": 7.218}, "sites": [["K", "1a", 0, 0, 0], ["K", "2d", "1/3", "2/3", 0.3652], ["Zn", "2d", "1/3", "2/3", 0.842], ["F", "3e", 0.5, 0, 0], ["F", "6i", 0.1738, 0.8262, 0.6938]], "relaxed_in": "r²SCAN", "starting_structure": "a calculated one from the Alexandria database"}, "ground_state": {"method": "r²SCAN", "program": "dft", "energy_above_hull_meV_per_atom": 37, "band_gap_eV": 0.0, "magnetic_order": "ferromagnetic", "kind_of_order_is_decided_in_this_method": false}, "notes_on_the_results": {"notes": ["By itself the majority spin has a gap of 8.68 eV, and the minority spin one of 0.12.", "The band edges were sought over the whole zone, but the least direct gap wasn't.", "HSE06's state is the lowest that the DFT code found in a search among other orbitals, spin states and valences, in the ground state's cell and magnetic order.", "It lies 2.8 meV per atom below the state that HSE06 reaches without a search, which has no gap.", "Its orbitals appear to be complex ones, which carry currents even without spin–orbit coupling, since the DFT code gave up the symmetry between k and −k for them.", "Exact exchange can favour those in a structure that is held symmetric, whereas a distortion might favour real orbitals, with another gap.", "The search can miss a lower state, and doesn't try orders of the charges or orbitals that need a larger cell.", "The gap is from a k-mesh of 100 points, and is 1% narrower on one of 294.", "The remaining notes are on the crystal's structure and ground state.", "The magnetic order is undecided, since the lowest states are too close to rank with confidence.", "The Zn ions lie on a symmetry axis and, by a rough count from the net moment, may have their d level partly filled. Uniform strains that split it led to no clearly lower state, but no run started from a Jahn–Teller distortion that alternates from ion to ion. So r²SCAN could have missed a gap that needs such a distortion, or an order of the orbitals or charges."]}, "run_times": {"this_property": ["HSE06 single point (14 atoms, 100 k-points, spin-polarised): 32 s on 16 vCPUs (Intel Xeon).", "HSE06 search for a lower state of the electrons (14 atoms, 100 k-points, spin-polarised): 11 min on 16 vCPUs (Intel Xeon).", "HSE06 single point with a search for the band edges (14 atoms, 100 k-points, spin-polarised): 3.7 min on 16 vCPUs (Intel Xeon).", "HSE06 single point with a search for the band edges, on a denser k-mesh (14 atoms, 294 k-points, spin-polarised): 5.5 min on 16 vCPUs (Intel Xeon).", "Together these used 5.6 vCPU-hours."]}}